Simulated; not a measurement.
{"formula": "MoPd9Cu2", "space_group": "P4/mmm", "property": "electric field gradients and quadrupole couplings", "method": {"name": "r²SCAN", "program": "our DFT code", "known_error": "In our tests on 74 crystals, 83 quadrupole couplings of various elements lay typically 10% from the measured ones, and within 25% four times in five, though small ones can be far off."}, "notes": ["The gradients are for atoms at rest. Vzz is the tensor's principal value of largest size. A coupling is the size of eQVzz/h, for the isotope's tabulated quadrupole moment Q (Stone, IAEA, INDC(NDS)-0833, 2021). A site's number counts its element's sites in the structure's order."], "caution": "Some of these results are doubtful; see the notes after them.", "structure": {"cell": {"a": 3.873, "c": 11.527}, "sites": [["Mo", "1a", 0, 0, 0], ["Pd", "1c", 0.5, 0.5, 0], ["Pd", "2e", 0, 0.5, 0.5], ["Pd", "2h", 0.5, 0.5, 0.3327], ["Pd", "4i", 0, 0.5, 0.1656], ["Cu", "2g", 0, 0, 0.3382]], "relaxed_in": "r²SCAN", "starting_structure": "a calculated one from the Alexandria database"}, "values": {"sites": {"Mo": {"Vzz_1e21_V_per_m2": 1.69, "asymmetry": 0.0, "isotope": "95Mo", "quadrupole_coupling_size_MHz": 0.897, "highest_NQR_line_MHz": 0.269}, "Pd1": {"Vzz_1e21_V_per_m2": -7.35, "asymmetry": 0.0, "isotope": "105Pd", "quadrupole_coupling_size_MHz": 117, "highest_NQR_line_MHz": 35.2}, "Pd2": {"Vzz_1e21_V_per_m2": -1.86, "asymmetry": 0.55, "isotope": "105Pd", "quadrupole_coupling_size_MHz": 29.7, "highest_NQR_line_MHz": 8.46}, "Pd3": {"Vzz_1e21_V_per_m2": 0.75, "asymmetry": 0.0, "isotope": "105Pd", "quadrupole_coupling_size_MHz": 12.0, "highest_NQR_line_MHz": 3.59}, "Pd4": {"Vzz_1e21_V_per_m2": -5.61, "asymmetry": 0.01, "isotope": "105Pd", "quadrupole_coupling_size_MHz": 89.6, "highest_NQR_line_MHz": 26.9}, "Cu": {"Vzz_1e21_V_per_m2": 0.65, "asymmetry": 0.0, "Vzz_axis": "along c", "isotope": "63Cu", "quadrupole_coupling_size_MHz": 3.46, "highest_NQR_line_MHz": 1.73}}}, "ground_state": {"method": "r²SCAN", "program": "our DFT code", "energy_above_hull_meV_per_atom": 44, "magnetic_order": "none"}, "notes_on_the_results": {"notes": ["By Löwdin's projections, Cu's d orbitals hold 9.77 electrons, and dxy + dx²−y² − (dxz + dyz)/2 − dz² is 0.00, with z along the axis of Vzz. These counts move charge from anions to cations, so they compare only between sites with like neighbours, and to about 0.03 electron. A positive imbalance makes Vzz more positive, but uneven p orbitals, which aren't counted, often outweigh it.", "The gradient at Pd1, Pd2, Pd3 and Pd4 is what is left of large parts that cancel. In our repeats of gradients over 0.3 × 10²¹ V/m² that passed our other checks, our DFT code's and VASP's sizes differed by over a quarter at 3 of 36 sites of Pd and 12 of 55 of Pt.", "At Mo, Pd1, Pd2, Pd3 and Pd4, a coarser mesh of k-points may change the gradient by up to a quarter, or by 0.04 × 10²¹ V/m² where it is small."]}, "run_times": {"this_property": ["Our DFT code, r²SCAN single point with electric field gradients (12 atoms, 1,152 k-points): 23 s on 16 vCPUs (Intel Xeon).", "Our DFT code, r²SCAN single point with electric field gradients (12 atoms, 486 k-points): 33 s on 4 vCPUs (Intel Xeon).", "Our DFT code, r²SCAN single point (12 atoms, 486 k-points): 68 s on 4 vCPUs (Intel Xeon).", "Together these used 13 vCPU-minutes."]}}